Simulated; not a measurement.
{"material": "amorphous Zn₅₈Sn₃₁Mg₁₁ oxide", "nominal_atomic_percent": {"Mg": 4.76, "O": 56.71, "Sn": 13.42, "Zn": 25.11}, "how_its_cells_were_made": "The learned potential PET-MAD-S 1.6 cooled 6 melts of about 100 atoms (starting temperature 3100 to 4100 K) at 69 to 90 K/ps, with its pressure corrected to DFT's, to 45% of their starting temperature, and then to 300 K in a few ps. VASP, in r²SCAN+rVV10 without spin, then relaxed each glass's atoms and volume at 0 K. Springs kept the hot anions from pairing. So fast a quench leaves more disorder than a real glass has, and the composition may really crystallise or unmix.", "cells": 6, "density": {"method": "The volume that VASP's r²SCAN+rVV10 gave after the learned potential's quench.", "known_error": "It was 4% from the measured density (root mean square) in 45 oxide glasses and dense films.", "g_per_cm3": 5.81}, "thermal_conductivity": {"method": "Calculated by the harmonic theory of Allen and Feldman, in r²SCAN+rVV10 without spin, by our plane-wave PAW DFT code. That relaxed each cell's atoms again at its volume, to 0.003 eV/Å, and found its force constants by perturbation theory, at 500 eV and Γ. They were interpolated to 4×4×4 wavevectors, with the long-ranged forces of the Born charges. A mode's diffusivity sums its couplings to the others by the heat flux, and we gave that sum's delta function a Gaussian's standard deviation of 1 to 1.1 meV, which is four spacings of the lower half of the modes. The modes have Bose–Einstein statistics, and the structure is frozen at every temperature. Anharmonicity, the long free paths of sound waves, any electrons' heat and a film's interfaces are left out.", "known_error": "It usually reads low, and it failed its check on films. For about 55 bulk oxide glasses at room temperature, it gave a median 0.8 of the measured value, and 0.65 to 1.1 for eight in ten. About a quarter of those were measured as diffusivities, which we multiplied by our own heat capacities. For 19 oxide and nitride films the median was 0.8 too, but that range was 0.5 to 1.6, and it predicted the changes between one laboratory's films no better than assuming none. In–Zn and In–Ga–Zn oxides read 0.45 to 0.75, and no oxide of Hf or Zr could be checked. Other temperatures are nearly unchecked, and the cold values can be much lower still, as Si₃N₄'s was at 100 K.", "numerical_tests": "In tests on three to fourteen oxide cells each, other k-points, a higher cutoff or HSE06 moved the value at 300 K by under 2%. Twice the atoms moved Al₂O₃'s by 2%, and SiO₂'s by −1 ± 8%. VASP's force constants, with our own sum, agreed within 3% in two cells.", "cautions": ["Some of these results are doubtful; see the notes after them."], "at_300_k_w_per_m_k": 0.817, "its_standard_error_over_the_cells": 0.01, "by_cell_at_300_k_w_per_m_k": {"1": 0.821, "2": 0.849, "3": 0.78, "4": 0.863, "5": 0.799, "6": 0.79}, "thermal_diffusivity_at_300_k_mm2_per_s": 0.307, "by_temperature_w_per_m_k": {"100 K": 0.459, "150 K": 0.603, "200 K": 0.702, "250 K": 0.77, "300 K": 0.817, "400 K": 0.873, "500 K": 0.904, "600 K": 0.922}, "notes_on_the_results": {"cautions": ["In cell 1, some interpolated modes away from Γ are imaginary, and are left out."]}}, "minimum_thermal_conductivity": {"method": "Cahill and Pohl's formula, for comparison, with the speeds of sound from Voigt's averages of VASP's r²SCAN+rVV10 elastic constants. For those a learned potential proposed how the ions follow a strain.", "known_error": "For about 75 oxides and nitrides, the value at 300 K was a median 1.0 times the measured one, and 0.7 to 1.6 for eight in ten. Such cells' Young's moduli average about a fifth under the measured ones, so the speeds are probably a tenth low.", "longitudinal_and_transverse_speeds_km_per_s": [5.36, 2.64], "at_300_k_w_per_m_k": 0.98, "at_high_temperature_w_per_m_k": 1.1}, "thermodynamics": {"method": "Our harmonic sums over the same r²SCAN+rVV10 modes of our DFT code, at constant volume.", "known_error": "They weren't checked against measurements. They leave out anharmonicity, expansion, the glass transition and the configurational entropy.", "heat_capacity_j_per_g_k": {"100 K": 0.203, "150 K": 0.296, "200 K": 0.368, "250 K": 0.421, "300 K": 0.458, "400 K": 0.505, "500 K": 0.531, "600 K": 0.547}, "vibrational_entropy_at_300_k_j_per_k_and_mole_of_atoms": 21.5, "zero_point_energy_mev_per_atom": 62.9}, "vibrations": {"method": "Our sums over the same harmonic r²SCAN+rVV10 modes and Allen–Feldman diffusivities of our DFT code, with the cells pooled. A participation ratio is 1 where all atoms share a mode's energy equally.", "known_error": "They weren't checked against measurements. In four cells of various glasses, VASP's wavenumbers agreed within about 5 cm⁻¹ (root mean square). So small a cell describes the lowest band poorly, and overstates a localised mode's participation ratio.", "columns": ["per cent of the modes", "their mean diffusivity in mm²/s", "per cent of the conductivity at 300 K", "their mean participation ratio at Γ", "per cent of the infrared intensity at Γ, by the Born charges of every cell"], "by_wavenumber_per_cm": {"0 to 50": [1.6, 0.91, 6.2, 0.17, 0.3], "50 to 100": [8.9, 0.458, 16.8, 0.28, 1.3], "100 to 150": [12.2, 0.398, 19.6, 0.32, 2.2], "150 to 200": [9.8, 0.369, 14.3, 0.37, 3.5], "200 to 250": [8.4, 0.304, 9.6, 0.39, 4.6], "250 to 300": [7.4, 0.225, 6.0, 0.36, 7.4], "300 to 350": [6.3, 0.187, 4.0, 0.28, 11.0], "350 to 400": [6.6, 0.198, 4.2, 0.27, 14.0], "400 to 450": [6.9, 0.232, 4.8, 0.27, 16.0], "450 to 500": [6.8, 0.239, 4.4, 0.27, 12.5], "500 to 550": [6.5, 0.226, 3.7, 0.26, 9.8], "550 to 600": [6.0, 0.21, 2.9, 0.22, 6.4], "600 to 650": [5.3, 0.18, 2.0, 0.18, 5.5], "650 to 700": [4.3, 0.14, 1.1, 0.13, 3.5], "700 to 750": [2.3, 0.06, 0.2, 0.06, 1.5], "750 to 800": [0.7, 0.017, 0.0, 0.02, 0.6]}}, "dielectric_response": {"method": "Perturbation theory in r²SCAN+rVV10 by our DFT code, on a shifted 2×2×2 mesh, with the ions' part from the harmonic modes at Γ. One soft mode can dominate that part in a cell, so these are medians over every cell.", "known_error": "These weren't themselves checked against measurements. In 356 oxide cells both constants were a median 2% above those of a method in VASP, whose static constant erred by about 25% against measured oxides. That one was 1.6 to 1.8 times too high for five of nine films with much La or Zr, and only 0.4 to 0.6 of the four highest measured constants, those of Nb₂O₅, SrTa₂O₆, LaLuO₃ and a bismuth borate.", "electronic_dielectric_constant": 4.15, "static_dielectric_constant": 14.3, "mean_born_charges_e": {"Mg": 2.09, "O": -2.05, "Sn": 3.92, "Zn": 2.13}}, "run_times": ["r²SCAN+rVV10 relaxation, perturbation theory with a field and Allen–Feldman sums in our DFT code, 6 runs (99 to 102 atoms): 558 to 723 s each on 16 vCPUs (AMD EPYC)."]}